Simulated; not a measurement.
{"material": "amorphous SiO₂/largely crystalline HfO₂ with an oxide layer of 50% Al and 50% La", "family": "dipole layers between amorphous silica and largely crystalline hafnia", "design": {"dopant": "Al", "codopant": "La", "share": 50}, "added_cations_1e14_per_cm2": {"Al": 3.63, "La": 3.63}, "method": "Learned potentials made this structure. NEP89 quenched the two films, and PET-MAD relaxed them, and then, with every mass set to 25 u, melted the middle of the stack at 5000 K, held it at 3200 K for 4.5 ps, cooled it to 1400 K in 9 ps and then to 100 K, and relaxed it. r²SCAN at 500 eV (PAW, Γ point, dipole correction) then relaxed it for up to 12 steps, towards 0.12 eV/Å. Atoms tagged 0 stayed where the potentials put them, and those tagged 2 moved as one body. The undoped stacks' and crystalline oxides' values were calculated beforehand in the DFT code, with the same PAW files. A threshold shift is the vacuum step of a blank, which is the same stack with a layer of HfO₂, less this stack's.", "check_against_measurements": "This method missed its check: for six elements, differences between mean shifts were 0.32 V off, where 0.25 was allowed and predicting no change gives 0.44. That supports a large change's direction, and not its size. The other quantities are unchecked. Measured with Al alone, in other stacks: +40 mV for each 10¹⁴/cm² (Suarez-Segovia et al., IEEE Electron Device Letters), and +0.12 V for 0.56 nm of its oxide (Zheng et al., IEEE Transactions on Electron Devices, 2022).", "limits": "There is no silicon channel, gate metal or fixed charge, and the layer was put at the interface by hand. The potentials have no explicit long-range electrostatics. PET-MAD's energies favour large dipoles more than r²SCAN's do, so it probably exaggerates differences between layers. The slab's free faces can set its gap. The melt's height is fixed by an assumed volume for each oxide, which the added thickness mostly repeats.", "note": "This is one small glass. Its step scatters from glass to glass by 0.6 to 1.2 V, depending on the layer, so only the mean of many is a prediction. A state's shares are as the DFT code divides it among the atoms, and another division would give other shares.", "zero_of_the_shifts": "The blank only adds HfO₂ to HfO₂, which should shift nothing, yet its vacuum step lies 0.26 ± 0.05 V from that of the stack with no layer, for an unknown cause. So the zero of these shifts is unsure by about that much, and those from the blank were mostly more negative than the measured ones.", "threshold_shift_of_all_cells_V": {"mean": -0.405, "standard_error": 0.08, "cells": 128, "mean_from_the_stack_with_no_layer": -0.14}, "r2SCAN": {"vacuum_step_hafnia_less_silica_eV": -0.55, "slab_gap_eV": 4.354, "highest_filled_state_shares": {"O": 0.95, "Si": 0.0, "Hf": 0.03, "Al": 0.01, "La": 0.01}, "lowest_empty_state_shares": {"O": 0.39, "Si": 0.0, "Hf": 0.61, "Al": 0.0, "La": 0.0}, "threshold_shift_V": -1.076, "largest_force_left_eV_per_angstrom": 0.119, "dopants": {"Al": {"effective_coordination_number": 4.33, "oxygen_bond_angstrom": 1.807, "share_of_its_oxygens_on_Si": 0.25, "share_of_its_oxygens_on_Hf": 0.69}, "La": {"effective_coordination_number": 4.89, "oxygen_bond_angstrom": 2.383, "share_of_its_oxygens_on_Si": 0.36, "share_of_its_oxygens_on_Hf": 0.68}}, "Si_O_Si_bridges": 43, "oxygens_on_one_Si": 10, "O_O_bonds": 0}, "structure_from_the_learned_potentials": {"cell_angstrom": [10.5, 10.5, 29.0], "elements": "O Si O O O O O O O O O O O Si Si Si O O Si Si O O O O Si Si O Si Si O Si O Si O O O O Si O Si Si O O O Si O O O O O Si O O O O O O O Si O Si O Si O O Si Si Si Si O O O O Hf O O O Hf O O O Hf O O Hf O O Hf Hf O O Hf O O O O Hf O O O O Hf Hf O Hf O Hf Hf O Hf O O O Hf O O Hf O O Hf O O O Hf Hf O Hf O O O O Hf Hf O O Hf O O O O O Hf O O Al Al O La O O O O O O Al La La O O Al La O O O", "tags": "10011000111011110011001000001110011011000111110101101001111000011100110012112122211122112221111112212122222121121222112122112111221221122111222111111111111111111111", "positions_angstrom": [[5.752, 0.018, 10.15], [8.002, 7.991, 6.029], [7.133, 3.147, 7.4], [7.843, 6.63, 9.548], [0.716, 5.028, 10.086], [8.863, 3.274, 5.492], [6.727, 7.056, 5.642], [1.797, 2.548, 8.479], [0.093, 2.563, 10.54], [4.572, 4.601, 12.656], [2.367, 6.864, 10.804], [3.029, 1.208, 6.565], [3.013, 8.255, 12.998], [9.297, 10.056, 13.444], [0.024, 4.033, 11.228], [5.554, 5.066, 13.876], [7.755, 9.486, 5.367], [6.931, 1.698, 5.143], [4.661, 4.251, 11.093], [6.252, 0.201, 13.558], [6.109, 5.636, 7.775], [7.339, 0.576, 7.503], [3.782, 9.184, 10.774], [2.779, 5.827, 8.38], [5.842, 5.8, 6.188], [6.678, 1.872, 8.27], [9.803, 2.257, 7.948], [6.895, 0.259, 5.944], [4.83, 9.3, 9.554], [6.01, 3.792, 14.752], [1.774, 7.749, 12.006], [10.271, 7.116, 8.16], [10.006, 3.238, 6.629], [3.166, 0.365, 12.775], [4.987, 2.681, 10.841], [5.298, 10.439, 5.947], [5.706, 5.301, 10.345], [6.066, 1.486, 10.83], [10.113, 4.796, 7.075], [2.876, 5.554, 6.781], [8.895, 7.682, 8.818], [7.195, 2.023, 9.786], [9.029, 4.538, 11.45], [7.826, 0.034, 14.036], [10.306, 9.806, 10.65], [6.66, 6.011, 13.216], [8.03, 8.326, 7.613], [3.21, 4.402, 10.45], [1.516, 6.285, 6.196], [5.426, 9.438, 12.934], [3.889, 9.494, 12.365], [4.183, 9.732, 8.112], [6.466, 1.284, 12.366], [0.881, 2.665, 5.98], [4.234, 6.1, 6.057], [9.319, 8.651, 10.026], [4.868, 5.895, 15.13], [0.807, 3.99, 12.63], [2.231, 5.536, 9.891], [3.01, 3.944, 6.587], [10.464, 6.344, 6.736], [6.355, 4.455, 5.372], [4.367, 0.51, 7.15], [1.059, 9.063, 11.342], [0.302, 0.313, 9.475], [6.229, 6.35, 9.228], [2.219, 2.569, 6.899], [7.271, 3.165, 5.787], [0.392, 1.92, 9.117], [5.537, 7.835, 9.353], [9.401, 7.14, 5.73], [5.075, 1.674, 8.053], [0.839, 3.753, 16.616], [9.166, 10.08, 23.429], [4.086, 10.491, 18.678], [7.25, 10.024, 19.804], [5.665, 8.617, 22.036], [8.987, 6.138, 19.726], [2.166, 0.84, 21.849], [2.166, 3.365, 22.038], [7.416, 0.874, 23.805], [0.254, 4.262, 14.528], [9.044, 2.002, 18.124], [7.098, 4.096, 16.954], [7.415, 7.498, 22.326], [3.914, 6.125, 23.797], [5.606, 2.671, 18.618], [7.573, 3.416, 18.732], [2.166, 10.082, 23.43], [3.917, 8.932, 23.857], [9.164, 0.834, 21.846], [5.722, 0.871, 19.591], [5.111, 8.657, 16.492], [9.561, 5.842, 14.504], [9.354, 4.458, 18.749], [7.32, 7.337, 20.094], [1.988, 0.773, 14.328], [3.916, 0.874, 23.801], [2.166, 8.615, 22.038], [5.699, 6.194, 17.765], [5.666, 6.091, 21.844], [0.4, 3.158, 18.438], [3.915, 2.25, 22.33], [9.165, 3.36, 22.041], [5.666, 4.834, 23.426], [7.412, 3.684, 23.856], [3.914, 7.501, 22.327], [4.653, 10.468, 16.641], [7.414, 8.932, 23.852], [2.279, 6.128, 19.707], [6.43, 0.437, 17.52], [0.417, 3.681, 23.856], [0.77, 7.048, 13.013], [5.666, 10.083, 23.429], [9.167, 8.611, 22.038], [0.413, 6.122, 23.806], [9.008, 0.572, 19.625], [3.935, 4.776, 19.596], [9.169, 6.084, 21.845], [2.302, 0.72, 19.656], [2.16, 6.089, 21.847], [3.916, 3.684, 23.855], [2.828, 10.188, 15.7], [0.362, 8.241, 17.983], [0.415, 7.495, 22.331], [0.614, 8.068, 15.942], [5.532, 6.054, 19.724], [9.129, 7.122, 17.996], [0.416, 8.931, 23.857], [7.415, 6.125, 23.797], [1.276, 4.468, 19.573], [2.165, 4.833, 23.429], [7.414, 2.247, 22.331], [0.392, 1.674, 20.055], [7.503, 1.986, 20.23], [0.416, 2.246, 22.33], [5.665, 3.366, 22.035], [7.21, 4.86, 20.006], [3.996, 3.974, 16.994], [9.368, 9.7, 18.223], [5.668, 0.84, 21.848], [9.166, 4.832, 23.429], [0.413, 0.872, 23.801], [1.403, 9.667, 18.953], [3.896, 3.216, 18.742], [2.54, 3.887, 16.015], [3.97, 7.299, 20.228], [8.468, 6.491, 12.226], [9.198, 8.464, 13.719], [3.926, 1.993, 20.274], [0.356, 7.169, 20.068], [2.37, 2.243, 18.292], [2.079, 7.005, 17.927], [2.294, 2.592, 14.841], [10.364, 7.394, 14.529], [7.221, 8.579, 17.902], [7.59, 2.252, 15.595], [9.383, 10.415, 11.844], [5.537, 0.763, 14.876], [5.545, 4.864, 16.495], [3.079, 7.353, 15.764], [2.075, 5.339, 15.118], [9.433, 2.854, 14.692], [0.084, 0.189, 14.162]]}, "structure_after_r2SCAN": {"cell_angstrom": [10.5, 10.5, 29.0], "elements": "O Si O O O O O O O O O O O Si Si Si O O Si Si O O O O Si Si O Si Si O Si O Si O O O O Si O Si Si O O O Si O O O O O Si O O O O O O O Si O Si O Si O O Si Si Si Si O O O O Hf O O O Hf O O O Hf O O Hf O O Hf Hf O O Hf O O O O Hf O O O O Hf Hf O Hf O Hf Hf O Hf O O O Hf O O Hf O O Hf O O O Hf Hf O Hf O O O O Hf Hf O O Hf O O O O O Hf O O Al Al O La O O O O O O Al La La O O Al La O O O", "tags": "10011000111011110011001000001110011011000111110101101001111000011100110012112122211122112221111112212122222121121222112122112111221221122111222111111111111111111111", "positions_angstrom": [[5.798, 0.023, 10.116], [8.002, 7.991, 6.029], [7.133, 3.147, 7.4], [7.856, 6.624, 9.542], [0.741, 5.034, 10.058], [8.863, 3.274, 5.492], [6.727, 7.056, 5.642], [1.797, 2.548, 8.479], [0.1, 2.562, 10.529], [4.591, 4.623, 12.634], [2.457, 6.839, 10.801], [3.029, 1.208, 6.565], [3.086, 8.276, 12.974], [9.401, 10.072, 13.419], [0.064, 4.039, 11.204], [5.616, 5.126, 13.802], [7.755, 9.486, 5.367], [6.931, 1.698, 5.143], [4.67, 4.237, 11.081], [6.353, 0.208, 13.526], [6.109, 5.636, 7.775], [7.339, 0.576, 7.503], [3.837, 9.193, 10.768], [2.779, 5.827, 8.38], [5.842, 5.8, 6.188], [6.678, 1.872, 8.27], [9.803, 2.257, 7.948], [6.895, 0.259, 5.944], [4.866, 9.302, 9.538], [6.129, 3.87, 14.674], [1.855, 7.754, 11.975], [10.271, 7.116, 8.16], [10.006, 3.238, 6.629], [3.274, 0.391, 12.754], [5.02, 2.67, 10.851], [5.298, 10.439, 5.947], [5.694, 5.29, 10.313], [6.108, 1.486, 10.816], [10.113, 4.796, 7.075], [2.876, 5.554, 6.781], [8.895, 7.682, 8.818], [7.219, 2.039, 9.769], [9.074, 4.548, 11.447], [7.927, 0.046, 14.008], [10.356, 9.796, 10.622], [6.667, 6.095, 13.088], [8.03, 8.326, 7.613], [3.222, 4.353, 10.426], [1.516, 6.285, 6.196], [5.517, 9.442, 12.914], [3.974, 9.51, 12.353], [4.183, 9.732, 8.112], [6.568, 1.271, 12.327], [0.881, 2.665, 5.98], [4.234, 6.1, 6.057], [9.335, 8.654, 10.017], [4.965, 5.954, 15.069], [0.903, 4.024, 12.57], [2.265, 5.516, 9.892], [3.01, 3.944, 6.587], [10.464, 6.344, 6.736], [6.355, 4.455, 5.372], [4.367, 0.51, 7.15], [1.122, 9.038, 11.27], [0.329, 0.307, 9.446], [6.24, 6.346, 9.229], [2.219, 2.569, 6.899], [7.271, 3.165, 5.787], [0.398, 1.916, 9.11], [5.574, 7.843, 9.329], [9.401, 7.14, 5.73], [5.075, 1.674, 8.053], [0.953, 3.777, 16.531], [9.284, 10.099, 23.348], [4.206, 10.533, 18.612], [7.373, 10.068, 19.726], [5.783, 8.636, 21.955], [9.101, 6.165, 19.653], [2.284, 0.859, 21.768], [2.284, 3.384, 21.956], [7.534, 0.893, 23.724], [0.366, 4.302, 14.474], [9.158, 2.031, 18.018], [7.22, 4.145, 16.888], [7.533, 7.517, 22.245], [4.032, 6.144, 23.716], [5.719, 2.722, 18.549], [7.698, 3.452, 18.658], [2.284, 10.101, 23.35], [4.035, 8.952, 23.776], [9.282, 0.853, 21.765], [5.844, 0.92, 19.516], [5.226, 8.711, 16.44], [9.651, 5.872, 14.48], [9.492, 4.464, 18.73], [7.438, 7.373, 20.013], [2.091, 0.816, 14.298], [4.034, 0.893, 23.72], [2.284, 8.634, 21.957], [5.832, 6.248, 17.689], [5.784, 6.11, 21.763], [0.526, 3.176, 18.35], [4.034, 2.268, 22.249], [9.284, 3.379, 21.96], [5.784, 4.853, 23.345], [7.531, 3.703, 23.775], [4.032, 7.52, 22.246], [4.775, 10.516, 16.589], [7.533, 8.951, 23.771], [2.405, 6.16, 19.638], [6.552, 0.501, 17.452], [0.535, 3.7, 23.775], [0.849, 7.064, 12.983], [5.785, 10.102, 23.348], [9.285, 8.63, 21.957], [0.531, 6.141, 23.725], [9.131, 0.607, 19.531], [4.065, 4.814, 19.515], [9.287, 6.103, 21.764], [2.42, 0.756, 19.584], [2.278, 6.108, 21.766], [4.034, 3.703, 23.774], [2.949, 10.236, 15.648], [0.474, 8.274, 17.929], [0.533, 7.514, 22.25], [0.731, 8.116, 15.891], [5.647, 6.086, 19.648], [9.256, 7.141, 17.927], [0.534, 8.95, 23.776], [7.533, 6.144, 23.716], [1.443, 4.493, 19.435], [2.283, 4.852, 23.348], [7.532, 2.266, 22.25], [0.51, 1.713, 19.969], [7.631, 2.019, 20.146], [0.534, 2.265, 22.249], [5.784, 3.386, 21.954], [7.324, 4.899, 19.913], [4.109, 4.031, 16.923], [9.481, 9.732, 18.135], [5.786, 0.86, 21.768], [9.284, 4.851, 23.348], [0.532, 0.891, 23.72], [1.499, 9.713, 18.905], [4.008, 3.255, 18.663], [2.657, 3.939, 15.942], [4.094, 7.338, 20.147], [8.562, 6.516, 12.223], [9.304, 8.485, 13.702], [4.041, 2.037, 20.194], [0.474, 7.192, 19.994], [2.502, 2.262, 18.196], [2.208, 7.067, 17.869], [2.425, 2.63, 14.779], [10.472, 7.414, 14.504], [7.338, 8.604, 17.848], [7.704, 2.304, 15.512], [9.461, 10.422, 11.821], [5.64, 0.813, 14.822], [5.667, 4.917, 16.427], [3.197, 7.413, 15.736], [2.173, 5.39, 15.06], [9.574, 2.862, 14.607], [0.197, 0.207, 14.114]]}, "run_times": ["melt and quench of 2 cells with the learned potential PET-MAD, 64 runs (164 atoms): 2,289 to 4,539 s each on 4 vCPUs (AMD EPYC, Intel Xeon).", "r²SCAN relaxation, 128 runs (164 atoms): 127 to 995 s each on 16 vCPUs (AMD EPYC, Intel Xeon).", "HSE06 single point, 4 runs (164 atoms): 463 to 758 s each on 16 vCPUs (AMD EPYC)."]}